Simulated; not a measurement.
{"formula": "LaY12In3", "space_group": "P4/mmm", "property": "altermagnetism and spin splitting", "method": {"name": "r²SCAN", "program": "dft", "known_error": "Its classing of a given order agreed with a second analysis for all 137 antiferromagnets in our tests, so it is as sure as the calculated order and structure."}, "notes": ["The remaining notes are on the crystal's structure and ground state.", "r²SCAN can give a metal moments that are too large, or that the real one lacks, and can choose the wrong order."], "caution": "The crystal's structure or ground state is in some doubt; see the notes after the results.", "structure": {"cell": {"a": 4.961, "c": 19.754}, "sites": [["La", "1a", 0, 0, 0], ["Y", "1c", 0.5, 0.5, 0], ["Y", "1d", 0.5, 0.5, 0.5], ["Y", "2h", 0.5, 0.5, 0.2583], ["Y", "4i", 0, 0.5, 0.1338], ["Y", "4i", 0, 0.5, 0.3787], ["In", "1b", 0, 0, 0.5], ["In", "2g", 0, 0, 0.2561]], "relaxed_in": "r²SCAN", "starting_structure": "a calculated one from the Alexandria database"}, "values": {"is_altermagnet": false, "largest_spin_moment_within_a_sphere_μB": 0.49}, "ground_state": {"method": "r²SCAN", "program": "dft", "energy_above_hull_meV_per_atom": 62, "magnetic_order": "antiferromagnetic", "kind_of_order_is_decided_in_this_method": false}, "notes_on_the_results": {"notes": ["In the calculated order, spins are parallel out to 4.96 Å, and opposed in all of the Y4–Y4 pairs at 5.29 Å and in none of the Y5–Y5 pairs at 5.94 Å. An element's sites are numbered as they come in the structure. The real crystal's pattern can be another.", "It isn't an altermagnet, since a translation takes one spin's atoms to the other's, which makes the two spins' bands the same at every k-point. None of the orders that were searched is one.", "The remaining notes are on the crystal's structure and ground state.", "The magnetic order is undecided, since the lowest states are too close to rank with confidence."]}}